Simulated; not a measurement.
{"formula": "YIn2CrS6", "space_group": "R3", "property": "effective masses", "method": {"name": "r²SCAN without spin–orbit coupling or phonons, as the bare bands' conductivity masses, averaged over each edge's carriers at 300 K", "program": "The DFT code and BoltzTraP2 26.3.1", "known_error": "We have no test on magnets or on bands as narrow as its holes', whose masses depend strongly on the functional, and whose real carriers often hop as small polarons."}, "notes": ["A carrier's mass is the harmonic mean over directions.", "The distance to the next band is the least at one k-point, among the states within 0.1 eV of the edge.", "The masses are averaged over magnetic domains.", "Spin–orbit coupling on its heavy atoms can change the masses markedly.", "The moments are held in their order, which a real crystal may have lost at 300 K. Another order, even of nearly the same energy, can halve or double a heavy mass.", "The remaining notes are on the crystal's structure and ground state.", "r²SCAN can choose the wrong magnetic order, or give one to a crystal that really has none."], "caution": "The crystal's structure or ground state is in some doubt; see the notes after the results.", "structure": {"cell": {"a": 6.528, "c": 17.646}, "sites": [["Y", "3a", 0, 0, 0], ["In", "3a", 0, 0, 0.2007], ["In", "3a", 0, 0, 0.7114], ["Cr", "3a", 0, 0, 0.508], ["S", "9b", 0.0275, 0.6938, 0.1016], ["S", "9b", 0.0488, 0.3772, 0.261]], "relaxed_in": "r²SCAN", "starting_structure": "a calculated one from the Alexandria database"}, "values": {"electron_mass_mₑ": 2.2, "electron_masses_by_direction_mₑ": {"in the ab plane": 2.2, "along c": 2.3}, "electron_density_of_states_mass_mₑ": 4.4, "effective_density_of_conduction_states_at_300_K_per_cm3": 2.3e+20, "distance_to_the_next_conduction_band_of_its_spin_eV": 0.01, "hole_mass_mₑ": 3.3, "hole_masses_by_direction_mₑ": {"in the ab plane": 3.6, "along c": 2.8}, "hole_density_of_states_mass_mₑ": 5.1, "effective_density_of_valence_states_at_300_K_per_cm3": 2.9e+20, "distance_to_the_next_valence_band_of_its_spin_eV": 0.01}, "ground_state": {"method": "r²SCAN", "program": "dft", "energy_above_hull_meV_per_atom": 64, "magnetic_order": "antiferromagnetic"}, "notes_on_the_results": {"notes": ["The magnetic cell is twice as large as the crystal's primitive cell. That folds the bands, so the next band can be the same one, brought from another wavevector.", "The remaining notes are on the crystal's structure and ground state.", "Without a U, the gap in r²SCAN of a compound with moments on an open d shell can be several times too narrow."]}, "run_times": {"this_property": ["r²SCAN single point with band energies, 5 runs (20 atoms, 108 k-points, spin-polarised): from 67 s (bands at 71 k-points) to 2.5 min (bands at 320 k-points) on 16 vCPUs (AMD EPYC), summing to 9.9 min.", "BoltzTraP2, band interpolation and Boltzmann transport (20 atoms, 20 bands, 581 irreducible k-points): 11 s on 4 vCPUs (AMD EPYC).", "Together these used 2.6 vCPU-hours."]}}